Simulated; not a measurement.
{"material": "Hf0.5Zr0.5O2 with Fe on 6.25% of the cation sites and compensating vacancies on 1.56% of the O sites, stress-free", "series": ["Hf0.5Zr0.5O2 with 2 X on cation sites and 1 anion vacancy, in a cell of 32 formula units, stress-free: the element X changes", "Fluorite oxides with 2 Fe on cation sites and 1 anion vacancy, in a cell of 32 formula units, stress-free: the host changes", "Hf0.5Zr0.5O2 with 2n Fe on cation sites and n anion vacancies, in a cell of 32 formula units, stress-free: the number n changes"], "method": "Plane-wave PAW DFT in our DFT code, with static nuclei, in a neutral periodic cell of 32 formula units, Hf15Zr15Fe2O63. Structures were searched with the learned potential PET-MAD, which also proposed the steps, and relaxed on r²SCAN+rVV10's forces at the k-point (¼, ¼, ¼). Values in r²SCAN, PBEsol and LDA are each relaxed again in that functional, on its own lattice, and HSE06's are single points on the r²SCAN+rVV10 structures. Energies, gaps and charges are taken on four k-points that include Γ, after a search for lower electronic states, which also tries spin in the main method, and in the others if the gap is narrow. A gap is between the last filled and the first empty level there, a defect's included. The smooth cutoff is centred at 570 eV, or 510 eV in HSE06. The cell's edges are free and its angles held, but for the monoclinic phase's own. The polar phase's long axis is a, its polar and spacer layers alternate along b, and its polar axis is c. Space groups are those of the pure oxides. Each phase was tested for a plateau by relaxing its atoms further, towards 0.001 eV/Å, and then its cell if they moved, and any fall of over 0.5 meV per formula unit was kept. The cations are in one fixed quasi-random arrangement. The moments of Fe start high and parallel, and there is no Hubbard U. The search for lower states seldom changes that order, though opposed moments can lie lower, and by unlike amounts in different structures. VASP 6.6.1 repeated the r²SCAN+rVV10 points at (¼, ¼, ¼) and 600 eV. Coordinations are Hoppe's effective ones, with their weighted bond lengths. PET-MAD tried each compensating vacancy or guest anion on each site in turn, separately in each stress-free phase. The search for the tetragonal phase leans against forms in which Hf and Zr lose their eighth bond, and of two searches for a sevenfold phase, one that keeps it whole is preferred to one that half collapses. Two cells' levels are lined up by the mean electrostatic potential at their O atoms. There is no vibrational, surface or interface energy.", "known_errors": ["The checks against measurements give mean differences, for r²SCAN+rVV10 unless another method is named. Our marks were set beforehand. A value's is in brackets, and changes between compositions or stresses have to be within 50% of their size, with 80% going the right way.", "The polar phase's lattice constants, against measured ones of HfO2 with Ce, Y or Zr and of ZrO2: 0.6% off on 16 values (mark 1%). This met our marks.", "The HSE06 gap, against a film of Hf0.5Zr0.5O2: 6% too high on 1 value (mark 10%). This met our marks.", "The tetragonal phase's energy over the monoclinic's at 0 K, against the heats of that change in hot HfO2 and ZrO2: 28% too high on 2 values (mark 30%); the change is 98% off. This missed our marks.", "Whether the dopants with which one lab found a high remanent polarisation (Y, La, Sr, Ba, Nd, Sm and Er) favour polar over monoclinic HfO2, at 6.25%, more than those with a low one (Al, Ga, In, Mg, Co and Ni): 42 of 42 pairs go the right way. This met our marks. The order within either group wasn't tested.", "Which way HfO2's phases move with more Y, Sr, Ba, Mg or Ce, against experiment: 5 of 6 go the right way. This met our marks. The wrong one is Mg's.", "Other dopants weren't checked, nor the effects of vacancies or strain.", "VASP's r²SCAN+rVV10 differs by 6% on 23 energies (of 36 meV per formula unit on average).", "In undoped crystals, on 33 energies (of 47 meV per formula unit on average), the differences from the RPA are 6% for r²SCAN+rVV10, 33% for r²SCAN, 13% for PBEsol, 35% for LDA and 50% for HSE06.", "A doped cell's stress-free phases are searched twice, the second time harder. So a lower form may remain.", "Another quasi-random arrangement of the dopants changed 84 energies between phases by 24% on average, and 28 meV per formula unit at most."], "energy_over_the_polar_phase_meV_per_formula_unit": {"monoclinic (P2₁/c)": {"r²SCAN+rVV10": -41.4, "r²SCAN": -56.9, "PBEsol": -57.4, "LDA": -45.8, "HSE06": -68.4, "r²SCAN+rVV10 in VASP": -42.2, "methods_agree_on_the_sign": "yes"}, "antipolar orthorhombic (Pbca)": {"r²SCAN+rVV10": -10.6, "r²SCAN": -6.0, "PBEsol": -7.8, "LDA": -10.5, "HSE06": -2.7, "r²SCAN+rVV10 in VASP": -10.9, "methods_agree_on_the_sign": "yes"}, "tetragonal (P4₂/nmc)": {"r²SCAN+rVV10": 28.3, "r²SCAN": 30.3, "PBEsol": 25.3, "LDA": 14.0, "HSE06": 28.8, "r²SCAN+rVV10 in VASP": 29.2, "methods_agree_on_the_sign": "yes"}}, "lowest_of_these": {"r²SCAN+rVV10": "monoclinic", "r²SCAN": "monoclinic", "PBEsol": "monoclinic", "LDA": "monoclinic", "HSE06": "monoclinic", "r²SCAN+rVV10 in VASP": "monoclinic"}, "r²SCAN+rVV10_over_the_polar_phase_in_two_other_quasi_random_arrangements_searched_once_meV_per_formula_unit": [{"monoclinic": -35.7, "antipolar": -20.9, "tetragonal": 31.3, "Pbcn": 66.5}, {"monoclinic": -44.4, "antipolar": -12.1, "tetragonal": 30.0, "Pbcn": 76.5}], "changes": {"from": "Hf0.5Zr0.5O2, stress-free", "the monoclinic (P2₁/c) phase's energy over the polar phase's, in meV per formula unit": {"r²SCAN+rVV10": -2.5, "r²SCAN": -1.2, "PBEsol": -1.0, "LDA": -1.6, "HSE06": -2.8, "methods_agree_on_the_sign": "too close to tell"}, "the antipolar orthorhombic (Pbca) phase's energy over the polar phase's, in meV per formula unit": {"r²SCAN+rVV10": 6.2, "r²SCAN": 7.0, "PBEsol": 6.2, "LDA": 5.4, "HSE06": 7.8, "methods_agree_on_the_sign": "yes"}, "the tetragonal (P4₂/nmc) phase's energy over the polar phase's, in meV per formula unit": {"r²SCAN+rVV10": -25.6, "r²SCAN": -26.1, "PBEsol": -25.2, "LDA": -25.2, "HSE06": -25.4, "methods_agree_on_the_sign": "yes"}, "the polar phase's gap, in eV": {"r²SCAN+rVV10": -2.67, "r²SCAN": -2.69, "PBEsol": -3.11, "LDA": -3.37, "HSE06": -2.0, "methods_agree_on_the_sign": "yes"}, "the polar phase's last filled and first empty levels, in eV": {"HSE06": [0.16, -1.84]}}, "phases": {"polar orthorhombic (Pca2₁)": {"search": "PET-MAD relaxed 91 starts, of which 91 kept this phase, and r²SCAN+rVV10 refined 14.", "r²SCAN+rVV10": {"a_b_c_A": [5.241, 5.031, 5.067], "volume_per_cation_site_A3": 33.4, "by_element": {"Fe": {"coordination": 5.3, "bond_A": 2.036, "bader_charge_e": 1.86}, "Hf": {"coordination": 6.7, "bond_A": 2.126, "bader_charge_e": 2.73}, "Zr": {"coordination": 6.7, "bond_A": 2.141, "bader_charge_e": 2.69}, "O": {"coordination": 3.4, "bond_A": 2.127, "bader_charge_e": -1.35}}, "mean_anion_shifts_from_fluorite_A": {"tetragonal_along_a": 0.348, "polar_along_c": 0.263, "antipolar_along_c": 0.271}, "moment_muB": 10.0, "rms_shift_from_the_pure_phase_A": 0.09}, "r²SCAN": {"a_b_c_A": [5.261, 5.043, 5.082]}, "PBEsol": {"a_b_c_A": [5.235, 5.026, 5.06]}, "LDA": {"a_b_c_A": [5.185, 4.987, 5.017]}, "gap_eV": {"r²SCAN+rVV10": 1.91, "r²SCAN": 1.89, "PBEsol": 0.92, "LDA": 0.68, "HSE06": 3.72}, "lowest_sites_found": [{"what": "anion vacancy", "bonded_sites": ["Fe", "Hf", "Zr"], "nearest_dopant_A": 2.0}]}, "monoclinic (P2₁/c)": {"search": "PET-MAD relaxed 91 starts, of which 91 kept this phase, and r²SCAN+rVV10 refined 10.", "r²SCAN+rVV10": {"a_b_c_A": [5.277, 5.111, 5.181], "angles_deg": [90.0, 90.0, 99.2], "volume_per_cation_site_A3": 34.48, "by_element": {"Fe": {"coordination": 5.4, "bond_A": 2.038, "bader_charge_e": 1.86}, "Hf": {"coordination": 6.7, "bond_A": 2.125, "bader_charge_e": 2.72}, "Zr": {"coordination": 6.6, "bond_A": 2.133, "bader_charge_e": 2.68}, "O": {"coordination": 3.4, "bond_A": 2.125, "bader_charge_e": -1.34}}, "moment_muB": 10.0}, "r²SCAN": {"a_b_c_A": [5.309, 5.133, 5.18], "angles_deg": [90.0, 90.0, 99.4]}, "PBEsol": {"a_b_c_A": [5.283, 5.112, 5.171], "angles_deg": [90.0, 90.0, 99.6]}, "LDA": {"a_b_c_A": [5.228, 5.067, 5.137], "angles_deg": [90.0, 90.0, 99.5]}, "gap_eV": {"r²SCAN+rVV10": 1.97, "r²SCAN": 1.96, "PBEsol": 0.96, "LDA": 0.69, "HSE06": 3.78}, "last_filled_and_first_empty_levels'_shifts_from_the_polar_phase_eV": {"HSE06": [-0.05, 0.0]}, "lowest_sites_found": [{"what": "anion vacancy", "bonded_sites": ["Fe", "Hf", "Zr"], "nearest_dopant_A": 2.1}]}, "antipolar orthorhombic (Pbca)": {"search": "PET-MAD relaxed 91 starts, of which 91 kept this phase, and r²SCAN+rVV10 refined 17.", "r²SCAN+rVV10": {"a_b_c_A": [5.221, 5.006, 5.068], "volume_per_cation_site_A3": 33.12, "by_element": {"Fe": {"coordination": 5.7, "bond_A": 2.06, "bader_charge_e": 1.86}, "Hf": {"coordination": 6.7, "bond_A": 2.126, "bader_charge_e": 2.72}, "Zr": {"coordination": 6.8, "bond_A": 2.149, "bader_charge_e": 2.69}, "O": {"coordination": 3.4, "bond_A": 2.131, "bader_charge_e": -1.35}}, "moment_muB": 10.0}, "r²SCAN": {"a_b_c_A": [5.231, 5.021, 5.082]}, "PBEsol": {"a_b_c_A": [5.215, 5.001, 5.062]}, "LDA": {"a_b_c_A": [5.175, 4.961, 5.018]}, "gap_eV": {"r²SCAN+rVV10": 1.98, "r²SCAN": 1.99, "PBEsol": 0.99, "LDA": 0.72, "HSE06": 3.75}, "last_filled_and_first_empty_levels'_shifts_from_the_polar_phase_eV": {"HSE06": [-0.08, -0.05]}, "lowest_sites_found": [{"what": "anion vacancy", "bonded_sites": ["Fe", "Hf", "Hf"], "nearest_dopant_A": 2.0}]}, "tetragonal (P4₂/nmc)": {"search": "PET-MAD relaxed 99 starts, of which 99 kept this phase, and r²SCAN+rVV10 refined 18.", "r²SCAN+rVV10": {"a_b_c_A": [5.177, 5.071, 5.062], "volume_per_cation_site_A3": 33.23, "by_element": {"Fe": {"coordination": 4.3, "bond_A": 1.947, "bader_charge_e": 1.84}, "Hf": {"coordination": 6.5, "bond_A": 2.128, "bader_charge_e": 2.73}, "Zr": {"coordination": 6.7, "bond_A": 2.149, "bader_charge_e": 2.7}, "O": {"coordination": 3.3, "bond_A": 2.127, "bader_charge_e": -1.35}}, "moment_muB": 10.0, "rms_shift_from_the_pure_phase_A": 0.21, "share_of_Hf_and_Zr_with_eight_bonds_of_those_that_vacancies_allow": 0.8}, "r²SCAN": {"a_b_c_A": [5.203, 5.083, 5.075]}, "PBEsol": {"a_b_c_A": [5.165, 5.065, 5.058]}, "LDA": {"a_b_c_A": [5.096, 5.014, 5.015]}, "gap_eV": {"r²SCAN+rVV10": 2.23, "r²SCAN": 2.24, "PBEsol": 1.21, "LDA": 0.92, "HSE06": 4.12}, "last_filled_and_first_empty_levels'_shifts_from_the_polar_phase_eV": {"HSE06": [-0.06, 0.34]}, "lowest_sites_found": [{"what": "anion vacancy", "bonded_sites": ["Fe", "Hf", "Zr", "Zr"], "nearest_dopant_A": 2.1}]}, "non-polar orthorhombic (Pbcn)": {"search": "PET-MAD relaxed 123 starts, of which 108 kept this phase, and r²SCAN+rVV10 refined 17.", "not_found": "In r²SCAN+rVV10 it relaxed to a structure nearer to the tetragonal phase. It ended 0.26 Å rms from the pure tetragonal phase, with 1 atom over 0.7 Å from its sites, and 18% of the way to the polar phase. That end lies at +23.6 meV per formula unit from the polar phase."}}, "r²SCAN+rVV10_structure_of_the_polar_phase": {"cell_A": [[10.482, 0.0, 0.0], [0.0, 10.062, 0.0], [0.0, 0.0, 10.135]], "fractional_positions": {"Fe": "0.0218 0.9954 0.0099; 0.2144 0.5297 0.2701", "Hf": "0.0175 0.0109 0.4961; 0.9823 0.2379 0.7504; 0.0136 0.5069 0.5040; 0.9825 0.7437 0.2496; 0.2658 0.2434 0.4993; 0.2647 0.7420 0.4996; 0.5025 0.2372 0.2597; 0.4848 0.2418 0.7500; 0.5133 0.5095 0.9967; 0.5134 0.5089 0.4963; 0.4816 0.7386 0.2467; 0.7331 0.0110 0.7510; 0.7689 0.2403 0.9972; 0.7702 0.2413 0.4992; 0.7668 0.7433 0.9985", "Zr": "0.9887 0.2410 0.2427; 0.0201 0.5090 0.0031; 0.9839 0.7457 0.7534; 0.2356 0.0119 0.2494; 0.2297 0.0060 0.7483; 0.2560 0.2343 0.9837; 0.2336 0.5083 0.7465; 0.2651 0.7403 0.0000; 0.5141 0.0088 0.0034; 0.5156 0.0049 0.5011; 0.4844 0.7408 0.7481; 0.7417 0.0064 0.2470; 0.7337 0.5094 0.2482; 0.7347 0.5085 0.7500; 0.7658 0.7427 0.5010", "O": "0.1396 0.1468 0.1248; 0.1201 0.1495 0.3747; 0.1321 0.1464 0.6232; 0.1128 0.1419 0.8729; 0.0948 0.4058 0.1793; 0.1828 0.4151 0.4355; 0.0642 0.4096 0.6807; 0.1842 0.4095 0.9262; 0.1313 0.6522 0.1319; 0.1104 0.6494 0.3810; 0.1334 0.6462 0.6267; 0.1159 0.6434 0.8780; 0.0658 0.9140 0.1862; 0.1856 0.9131 0.4301; 0.0645 0.9106 0.6739; 0.1807 0.9092 0.9294; 0.3848 0.1411 0.1270; 0.3717 0.1070 0.3742; 0.3839 0.1083 0.6240; 0.3645 0.1027 0.8734; 0.4268 0.3446 0.4174; 0.3164 0.3391 0.6779; 0.4275 0.3425 0.9283; 0.3845 0.6065 0.1208; 0.3591 0.6082 0.3686; 0.3830 0.6056 0.6197; 0.3665 0.6063 0.8712; 0.3222 0.8498 0.1736; 0.4335 0.8371 0.4292; 0.3157 0.8394 0.6777; 0.4334 0.8416 0.9284; 0.6412 0.1451 0.1279; 0.6237 0.1418 0.3786; 0.6348 0.1468 0.6267; 0.6110 0.1446 0.8780; 0.5572 0.4081 0.1760; 0.6774 0.4038 0.4234; 0.5643 0.4091 0.6749; 0.6813 0.4083 0.9280; 0.6334 0.6447 0.1236; 0.6120 0.6424 0.3733; 0.6327 0.6422 0.6229; 0.6165 0.6456 0.8747; 0.5648 0.9139 0.1838; 0.6852 0.9102 0.4307; 0.5654 0.9109 0.6803; 0.6815 0.9121 0.9322; 0.8904 0.1038 0.1164; 0.8715 0.1076 0.3708; 0.8837 0.1045 0.6203; 0.8569 0.1168 0.8652; 0.8226 0.3431 0.1759; 0.9323 0.3428 0.4257; 0.8177 0.3423 0.6745; 0.9349 0.3432 0.9295; 0.8849 0.6046 0.1264; 0.8638 0.6057 0.3758; 0.8844 0.6080 0.6269; 0.8656 0.6089 0.8768; 0.8144 0.8352 0.1805; 0.9330 0.8428 0.4287; 0.8143 0.8408 0.6836; 0.9325 0.8467 0.9345"}}, "run_times": ["one phase's search with PET-MAD, and its r²SCAN+rVV10 relaxations in our DFT code, 20 runs (95 atoms): 553 to 9,831 s each on 8 vCPUs (AMD EPYC, Intel Xeon).", "tighter r²SCAN+rVV10 relaxations of the phases in our DFT code, 14 runs (95 atoms): 69 to 489 s each on 8 vCPUs (AMD EPYC, Intel Xeon).", "r²SCAN+rVV10 single points in our DFT code, with a search for lower electronic states and Bader charges (95 atoms): 12,943 s on 8 vCPUs (Intel Xeon).", "the phases, bands and saddle relaxed again in r²SCAN, in our DFT code, with steps from PET-MAD (95 atoms): 7,396 s on 8 vCPUs (Intel Xeon).", "tighter r²SCAN relaxations of the phases in our DFT code (95 atoms): 549 s on 8 vCPUs (Intel Xeon).", "r²SCAN single points in our DFT code, with a search for lower electronic states (95 atoms): 3,360 s on 8 vCPUs (Intel Xeon).", "the phases, bands and saddle relaxed again in PBEsol, in our DFT code, with steps from PET-MAD (95 atoms): 3,377 s on 8 vCPUs (Intel Xeon).", "tighter PBEsol relaxations of the phases in our DFT code (95 atoms): 837 s on 8 vCPUs (Intel Xeon).", "PBEsol single points in our DFT code, with a search for lower electronic states (95 atoms): 1,681 s on 8 vCPUs (Intel Xeon).", "the phases, bands and saddle relaxed again in LDA, in our DFT code, with steps from PET-MAD (95 atoms): 12,838 s on 8 vCPUs (Intel Xeon).", "tighter LDA relaxations of the phases in our DFT code (95 atoms): 425 s on 8 vCPUs (Intel Xeon).", "LDA single points in our DFT code, with a search for lower electronic states (95 atoms): 1,656 s on 8 vCPUs (Intel Xeon).", "HSE06 single points in our DFT code, with a search for lower electronic states (95 atoms): 12,733 s on 16 vCPUs (Intel Xeon).", "r²SCAN+rVV10 single points in our DFT code, with a search for lower electronic states, 2 runs (95 atoms): 644 to 933 s each on 16 vCPUs (Intel Xeon).", "r²SCAN+rVV10 single points in our DFT code, with a search for lower electronic states (95 atoms): 920 s on 8 vCPUs (AMD EPYC).", "HSE06 single points in our DFT code, with a search for lower electronic states (95 atoms): 250 s on one H100."]}